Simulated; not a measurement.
{"formula": "KCrO3Cl", "space_group": "P2_1/c", "property": "spin–orbit splittings at the band edges", "method": {"name": "r²SCAN with spin–orbit coupling", "program": "dft", "known_error": "In our tests on 11 semiconductors with no atom heavier than tellurium, r²SCAN's split-off energies were typically 5% under the measured ones (in Carrier and Wei, arXiv:cond-mat/0403409), while its gaps are usually too narrow, and its spin splittings have had only one test against measurement (Sakano et al., arXiv:1205.3005)."}, "notes": ["The bands, and so the gap, were made self-consistent with spin–orbit coupling, with no atom moved.", "The crystal has an inversion, which with time reversal keeps every level twofold, so no band's spins are split.", "Coordinates of k are in the reciprocal axes of the conventional cell.", "The remaining notes are on the crystal's structure and ground state.", "In a chromate or an alkali metal's vanadate, the gap in r²SCAN can be too wide, as four were by 15 to 23% in our tests."], "values": {"r²SCAN_gap_without_the_coupling_eV": 3.1, "r²SCAN_gap_with_the_coupling_eV": 3.1, "valence_top_at": "zone-boundary point k = (0.5, 0.5, 0)", "conduction_bottom_at": "zone-boundary point k = (0.5, 0, 0)", "valence_spin_splitting_meV": 0, "valence_spin_splitting_coefficient_α_eV_Å": 0, "conduction_spin_splitting_meV": 0, "conduction_spin_splitting_coefficient_α_eV_Å": 0}, "structure": {"cell": {"a": 8.099, "b": 7.273, "c": 7.732, "beta": 93.12}, "sites": [["K", "4e", 0.1737, 0.1433, 0.141], ["Cr", "4e", 0.2214, 0.623, 0.1368], ["Cl", "4e", 0.4485, 0.7193, 0.6533], ["O", "4e", 0.0709, 0.7336, 0.619], ["O", "4e", 0.2089, 0.5026, 0.3087], ["O", "4e", 0.2213, 0.0105, 0.4726]], "relaxed_in": "r²SCAN", "starting_structure": "a measured one from the Crystallography Open Database"}, "ground_state": {"method": "r²SCAN", "program": "dft", "energy_above_hull_meV_per_atom": 9, "magnetic_order": "none"}, "notes_on_the_results": {"notes": ["Without the coupling, neither edge is a threefold level that lies clear of the other bands, so no split-off energy is given."]}, "run_times": {"this_property": ["r²SCAN+SOC single point with band energies (24 atoms, 24 k-points, with a search for the band edges over many further k-points): 24 s on 16 vCPUs (AMD EPYC)."]}}